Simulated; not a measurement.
{"formula": "Cs2Rb3InBr6", "space_group": "C2/m", "property": "phonon spectrum", "method": {"name": "harmonic phonons by finite displacements in r²SCAN+rVV10", "program": "Our DFT code for the forces and phonopy 4.13 for the interpolation, with our own scripts for the force constants and sums", "known_error": "In our tests of r²SCAN, 11 of 136 crystals with a measured structure had an imaginary mode, and in 7 crystals whose lowest mode was at 20i to 73i cm⁻¹, VASP's lay within 9 cm⁻¹ of it."}, "notes": ["The force constants are from frozen waves at 6 distinct wavevectors, on a superlattice that is at least 9 Å across.", "The LO–TO splitting is from Born charges and ε∞ found by perturbation theory in our DFT code with r²SCAN.", "The optical frequencies at Γ are without the shift of the longitudinal modes.", "The zone's boundary is listed only where a wave doubles the cell.", "The dispersion's lines are in the reciprocal axes of the conventional cell, and run from Γ up to the wave that doubles the primitive cell. A point with * is interpolated, which is least sure for the lowest branches, and can make a real mode imaginary. At ζ = 0 the longitudinal modes have their shift for that direction. On a superlattice under 10 Å across, a low mode with * can be off by half or more, as one was in our test of HfVGe.", "A negative frequency is an imaginary one.", "Wavevectors q are in the reciprocal axes of the conventional cell.", "The remaining notes are on the crystal's structure and ground state.", "The gap of a halide in r²SCAN+rVV10 is typically 25 to 35% too narrow, by our tests."], "caution": "Some of these results are doubtful; see the notes after them.", "structure": {"cell": {"a": 21.387, "b": 4.889, "c": 9.83, "beta": 103.87}, "sites": [["Cs", "4i", 0.3355, 0, 0.1704], ["Rb", "2a", 0, 0, 0], ["Rb", "4i", 0.332, 0, 0.6643], ["In", "2c", 0, 0, 0.5], ["Br", "4i", 0.1633, 0, 0.093], ["Br", "4i", 0.1628, 0, 0.5693], ["Br", "4i", 0.4949, 0, 0.7395]], "relaxed_in": "r²SCAN+rVV10", "starting_structure": "a calculated one from the Alexandria database"}, "values": {"has_imaginary_modes": true, "most_imaginary_frequency_cm-1": -26, "most_imaginary_at": "q = (1/2, 1/2, 0)", "highest_frequency_cm-1": 127, "optical_frequencies_at_gamma_cm-1": [-12, 18, 20, 21, 25, 32, 37, 40, 54, 55, 64, 64, 64, 66, 66, 73, 75, 75, 76, 78, 78, 82, 87, 87, 90, 91, 97, 99, 101, 101, 101, 102, 103], "highest_longitudinal_frequency_at_gamma_cm-1": 127, "frequencies_at_zone_boundary_cm-1": {"q = (1/2, 1/2, 0)": [-26, 21, 24, 30, 33, 34, 37, 42, 42, 43, 46, 51, 53, 55, 57, 65, 66, 66, 66, 66, 75, 77, 79, 79, 82, 87, 87, 89, 92, 98, 100, 100, 103, 103, 104, 105], "q = (1, 0, 0)": [-12, 12, 13, 13, 14, 23, 26, 37, 38, 43, 47, 49, 54, 55, 60, 64, 64, 66, 68, 68, 76, 77, 78, 78, 86, 86, 89, 94, 99, 101, 101, 101, 102, 103, 107, 117], "q = (1/2, 1/2, 1/2)": [9, 26, 28, 34, 38, 39, 41, 43, 44, 47, 49, 50, 50, 54, 54, 59, 60, 62, 66, 67, 71, 71, 77, 81, 85, 91, 91, 91, 92, 97, 99, 100, 101, 102, 103, 104], "q = (0, 0, 1/2)": [16, 18, 20, 31, 32, 37, 38, 39, 39, 41, 44, 46, 47, 49, 50, 55, 57, 62, 65, 69, 70, 74, 82, 86, 86, 87, 90, 96, 97, 98, 99, 99, 100, 106, 116, 119], "q = (1, 0, 1/2)": [16, 31, 32, 36, 37, 37, 38, 39, 43, 44, 44, 45, 46, 46, 50, 52, 55, 59, 62, 63, 70, 70, 72, 86, 87, 90, 92, 94, 96, 99, 99, 100, 106, 110, 114, 122]}, "dispersion_cm-1": {"(ζ, 0, 0)": {"ζ = 0": [-12, 0, 0, 0, 20, 20, 21, 25, 37, 38, 53, 54, 55, 64, 64, 64, 66, 66, 73, 75, 75, 78, 78, 78, 82, 87, 87, 90, 92, 98, 101, 101, 101, 102, 102, 126], "ζ = 1/2*": [-12, 7, 7, 17, 18, 22, 25, 26, 30, 47, 50, 53, 55, 59, 62, 64, 64, 66, 67, 72, 76, 77, 78, 79, 83, 88, 90, 94, 95, 99, 100, 101, 101, 101, 103, 123], "ζ = 1": [-12, 12, 13, 13, 14, 23, 26, 37, 38, 43, 47, 49, 54, 55, 60, 64, 64, 66, 68, 68, 76, 77, 78, 78, 86, 86, 89, 94, 99, 101, 101, 101, 102, 103, 107, 117]}, "(0, ζ, 0)": {"ζ = 0": [0, 0, 0, 18, 20, 20, 21, 32, 34, 37, 40, 54, 55, 64, 64, 64, 65, 73, 75, 75, 75, 76, 78, 79, 82, 87, 87, 90, 91, 97, 99, 101, 101, 102, 103, 126], "ζ = 1/2*": [-26, 26, 26, 27, 33, 34, 37, 39, 41, 42, 47, 48, 55, 55, 57, 65, 66, 66, 67, 71, 74, 77, 79, 79, 80, 83, 87, 91, 93, 98, 100, 100, 103, 103, 104, 105], "ζ = 1": [-12, 12, 13, 13, 14, 23, 26, 37, 38, 43, 47, 49, 54, 55, 60, 64, 64, 66, 68, 68, 76, 77, 78, 78, 86, 86, 89, 94, 99, 101, 101, 101, 102, 103, 107, 117]}, "(0, 0, ζ)": {"ζ = 0": [-12, 0, 0, 0, 20, 20, 21, 25, 32, 37, 41, 55, 58, 64, 64, 64, 66, 72, 75, 75, 75, 77, 78, 78, 82, 87, 87, 90, 92, 97, 101, 101, 101, 102, 102, 125], "ζ = 1/4*": [9, 9, 18, 21, 27, 27, 29, 30, 31, 37, 46, 48, 55, 56, 57, 63, 65, 67, 69, 71, 74, 77, 81, 83, 83, 86, 86, 95, 96, 97, 99, 100, 100, 104, 109, 124], "ζ = 1/2": [16, 18, 20, 31, 32, 37, 38, 39, 39, 41, 44, 46, 47, 49, 50, 55, 57, 62, 65, 69, 70, 74, 82, 86, 86, 87, 90, 96, 97, 98, 99, 99, 100, 106, 116, 119]}}, "density_of_states": {"bin_width_cm-1": 10, "percent_of_modes": [0, 2, 7, 11, 12, 10, 12, 9, 10, 12, 11, 2, 1], "percent_imaginary": 0.8}, "mean_frequency_cm-1": null, "zero_point_energy_meV_per_atom": null, "vibrational_entropy_J_per_K_mol_atoms": null, "isochoric_heat_capacity_J_per_K_mol_atoms": null}, "ground_state": {"method": "r²SCAN+rVV10", "program": "our DFT code", "energy_above_hull_meV_per_atom": 45, "magnetic_order": "none"}, "notes_on_the_results": {"notes": ["There are imaginary modes at 3 of the 6 wavevectors that were calculated. The lowest calculated mode is 26i cm⁻¹ at q = (1/2, 1/2, 0). It has 56% of its kinetic energy on Br, 33% on In and 11% on Rb. So the crystal would distort at 0 K, unless zero-point motion prevents it. Heat can make such a structure stable, which harmonic phonons can't show.", "The sums over the modes don't count as values, since they need every mode to be real. With every imaginary mode, which is 0.8% of all, taken as a real one of the same size, the sums over the zone give a mean frequency of 66 cm⁻¹, a zero-point energy of 12.2 meV per atom, and at 298 K an entropy of 56.5 and a heat capacity of 24.7 J/(K·mol of atoms)."]}, "run_times": {"this_property": ["Our DFT code, r²SCAN+rVV10 single point (12 atoms, 48 k-points): 17 s on 4 vCPUs (Intel Xeon).", "Our DFT code, r²SCAN+rVV10 single point, 108 runs: from 6 s (12 atoms, 48 k-points) to 66 s (24 atoms, 24 k-points) on 16 vCPUs, summing to 41 min.", "Our DFT code, r²SCAN DFPT permittivity and Born charges with their ground state (12 atoms, 24 k-points, further k-points of its own for the field's response): 14 s on 16 vCPUs (Intel Xeon).", "phonopy, phonon spectrum and thermal properties from given force constants (12 atoms): 4 s on 4 vCPUs (AMD EPYC).", "phonopy, phonon density of states from given force constants (12 atoms): 2 s on 4 vCPUs (AMD EPYC).", "phonopy, phonon dispersion from given force constants (12 atoms): 2 s on 4 vCPUs (AMD EPYC).", "Together these used 11 vCPU-hours."]}}